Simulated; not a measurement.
{"formula": "Tb2TiO5", "space_group": "Pnma", "property": "lattice thermal conductivity", "of": {"temperature_K": 600}, "method": {"name": "the phonons' Boltzmann equation with three-phonon, four-phonon and isotope scattering, and wave-like tunnelling between branches, on forces from r²SCAN", "program": "Our DFT code, phono3py 4.13 and FourPhonon 1.3, with our own scripts for the force constants", "known_error": "In our test of r²SCAN near 300 K on 7 crystals with such strongly damped phonons, it was typically a factor of 1.4 from the measured value, and mostly too low."}, "notes": ["The crystal is taken as perfectly ordered, and any mixing of its elements on one kind of site, as in a solid solution, would usually lower the conductivity, and greatly if their masses differ widely.", "The conductivity is a mean over directions, for the perfect lattice as it is at 0 K, whether or not that survives to this temperature.", "The force constants were fitted to the forces in 46 randomly displaced supercells, with Born charges found by perturbation theory in our DFT code with r²SCAN.", "The strongest bonds set the cubic forces' share, which says little of a loosely held atom.", "The carriers' medians are weighted by the heat that each mode carries, and that of the free path needn't be the product of the other two. These medians follow whichever modes still carry the heat, so more scattering can raise them.", "Branches are counted from the lowest at each wavevector.", "The phonons' mesh has 165 wavevectors, and a listed mode's share of the heat is that of all its equivalent wavevectors together. The modes nearest Γ also stand for the longer waves that the mesh misses, so their shares, and those of the lowest frequencies, depend on the mesh.", "Tunnelling between branches is in the conductivity, and is left out of the shares of the heat and of the medians.", "The 4f levels of Tb, which scatter phonons and hold heat in a real crystal, are left out.", "An element's sites are numbered in the order in which the structure lists them.", "Wavevectors q are in the reciprocal axes of the conventional cell.", "Our tests of these vibrations against measurement had no crystal with a partly filled 4f shell in the core.", "The remaining notes are on the crystal's structure and ground state.", "Tb is calculated as trivalent, with its 4f electrons held in the core, so their moment and levels are left out. Its PAW file is pslibrary's, regenerated with an added f projector that was set by agreement with VASP.", "Tb's filled 4f level can really lie above the anions' bands, and narrow the gap greatly.", "The gap in r²SCAN is usually too narrow, unless a real 4f level lies inside it."], "caution": "Some of these results are doubtful; see the notes after them.", "values": {"conductivity_W_per_m_K": 3.9, "conductivity_by_axis_W_per_m_K": {"a": 3.0, "b": 5.3, "c": 3.4}, "isotopically_pure_conductivity_W_per_m_K": 3.9, "conductivity_in_100_nm_grains_W_per_m_K": 2.8, "conductivity_by_axis_within_one_100_nm_grain_W_per_m_K": {"a": 2.1, "b": 4.0, "c": 2.4}, "frequency_below_which_heat_is_carried_in_100_nm_grains_cm-1": {"50%": 66, "90%": 313}, "percent_of_heat_by_the_lowest_three_branches_in_100_nm_grains": 54, "lattice_thermal_diffusivity_mm2_per_s": 1.4, "isochoric_heat_capacity_MJ_per_m3_K": 2.84, "heat_carriers": {"median_free_path_nm": 33, "median_speed_km_per_s": 3.0, "median_lifetime_ps": 9.7, "percent_of_heat_capacity_that_carries_half_the_heat": 0.46}, "frequency_below_which_heat_is_carried_cm-1": {"50%": 53, "90%": 191}, "percent_of_heat_by_frequency_cm-1": {"0 to 50": 48, "50 to 100": 33, "100 to 150": 7, "150 to 200": 3, "200 to 250": 1, "250 to 300": 1, "300 to 350": 1, "350 to 400": 1, "over 400": 5}, "percent_of_heat_by_branch": {"1": 20, "2": 32, "3": 15, "4": 5, "5": 5, "6": 1, "7 to 96": 22}, "modes_that_carry_the_most_heat": [{"branch": 2, "at": "q = (0, 1/11, 0)", "equivalent_wavevectors": 2, "frequency_cm-1": 32, "speed_km_per_s": 3.7, "lifetime_ps": 72, "percent_of_heat": 6.6}, {"branch": 2, "at": "q = (0, 0, 1/3)", "equivalent_wavevectors": 2, "frequency_cm-1": 37, "speed_km_per_s": 3.5, "lifetime_ps": 50, "percent_of_heat": 5.2}, {"branch": 3, "at": "q = (1/5, 0, 0)", "equivalent_wavevectors": 2, "frequency_cm-1": 35, "speed_km_per_s": 5.4, "lifetime_ps": 36, "percent_of_heat": 4.9}, {"branch": 2, "at": "q = (1/5, 1/11, 0)", "equivalent_wavevectors": 4, "frequency_cm-1": 37, "speed_km_per_s": 3.4, "lifetime_ps": 28, "percent_of_heat": 3.6}, {"branch": 2, "at": "q = (1/5, 0, 1/3)", "equivalent_wavevectors": 4, "frequency_cm-1": 42, "speed_km_per_s": 3.2, "lifetime_ps": 25, "percent_of_heat": 3.4}, {"branch": 3, "at": "q = (0, 1/11, 0)", "equivalent_wavevectors": 2, "frequency_cm-1": 49, "speed_km_per_s": 5.7, "lifetime_ps": 14, "percent_of_heat": 3.0}, {"branch": 1, "at": "q = (1/5, 1/11, 0)", "equivalent_wavevectors": 4, "frequency_cm-1": 33, "speed_km_per_s": 3.0, "lifetime_ps": 28, "percent_of_heat": 2.7}, {"branch": 1, "at": "q = (1/5, 0, 1/3)", "equivalent_wavevectors": 4, "frequency_cm-1": 35, "speed_km_per_s": 2.8, "lifetime_ps": 23, "percent_of_heat": 2.4}], "heat_capacity_weighted_anharmonic_linewidth_percent_of_frequency": 4.6, "cubic_forces_at_classical_thermal_displacements_percent_of_harmonic": 20, "four_phonon_percent_of_heat_carrying_phonons_scattering": 7, "tunnelling_percent_of_conductivity": 18}, "structure": {"cell": {"a": 10.381, "b": 3.704, "c": 11.275}, "sites": [["Tb", "4c", 0.1145, 0.25, 0.2233], ["Tb", "4c", 0.1367, 0.25, 0.5558], ["Ti", "4c", 0.1745, 0.25, 0.8802], ["O", "4c", 0.008, 0.25, 0.8455], ["O", "4c", 0.2238, 0.25, 0.0419], ["O", "4c", 0.257, 0.25, 0.7298], ["O", "4c", 0.2643, 0.25, 0.3829], ["O", "4c", 0.4933, 0.25, 0.1049]], "relaxed_in": "r²SCAN", "starting_structure": "a calculated one from the Materials Project"}, "ground_state": {"method": "r²SCAN", "program": "our DFT code", "energy_above_hull_meV_per_atom": 0, "magnetic_order_without_4f_moments": "none"}, "notes_on_the_results": {"notes": ["The conductivity would be 6% higher without four-phonon scattering, and unchanged in the relaxation-time approximation.", "Our own correction for the longest sound waves, which phono3py's mesh samples poorly, gives 16% of the conductivity.", "The grains' walls are taken to scatter every phonon. The conductivity in grains includes 0.72 W/(m K) of tunnelling, which was calculated again with the walls' scattering added to the modes' widths. The values by axis within one grain include tunnelling.", "Tunnelling isn't calculated again for the mean values without four-phonon scattering and with one isotope of each element, but is held at 0.72 W/(m K).", "By the fitted force constants, the lowest optical mode at Γ is 74 cm⁻¹, with 65% of its kinetic energy on Tb (65% on Tb1), 18% on Ti and 17% on O; and the lowest mode of the waves that double the cell, at q = (0, 0, 1/2), is 45 cm⁻¹, moving the atoms mostly along a, with 73% of its kinetic energy on Tb (38% on Tb1 and 35% on Tb2), 17% on O and 10% on Ti. A mode can be low because its atoms are heavy, so these shares needn't show which atom is held most loosely.", "At 600 K its phonons are strongly damped. Heat then also shifts their frequencies, which is left out, and can change the value by a third or more.", "A separate calculation of its harmonic spectrum, by frozen waves, found no imaginary mode at its own wavevectors.", "The remaining notes are on the crystal's structure and ground state.", "Learned potentials relaxed some other structures of this formula and put them higher, and DFT didn't calculate them, so one may still be lower."]}, "run_times": {"this_property": ["Drawing of randomly displaced supercells: 3 s on 4 vCPUs (Intel Xeon).", "Our DFT code, r²SCAN single point, 50 runs: from 13 s (160 atoms, 1 k-point) to 68 s (160 atoms, 2×2×2 k-mesh) on 16 vCPUs, summing to 21 min.", "Our DFT code, r²SCAN DFPT permittivity and Born charges with their ground state (32 atoms, 24 k-points): 3.6 min on 16 vCPUs (AMD EPYC).", "phono3py and FourPhonon, phonon Boltzmann transport with three-phonon scattering and randomly sampled four-phonon processes, after a fit of force constants to given forces (32 atoms, 165 three-phonon q-points): 12 min on 16 vCPUs (AMD EPYC).", "Together these used 9.5 vCPU-hours."]}}